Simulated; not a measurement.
{"formula": "Ba2SrO3", "space_group": "Immm", "property": "dielectric response", "method": {"name": "r²SCAN perturbation theory, at 0 K", "program": "dft", "known_error": "In our tests against measurements, in r²SCAN, electronic permittivities of main-group and closed-shell compounds were typically 4% too high (65 crystals), and static ones from 20 to 40 were 16% off (20, mostly measured at room temperature)."}, "notes": ["The indices and the reflectance, at normal incidence, hold well below the gap and above the vibrations, and the polarisability is by Clausius and Mossotti's relation. A single permittivity is a mean over directions, and the single index and the reflectance follow from the mean electronic permittivity. The principal indices are listed lowest first, and the birefringence is their spread.", "Tensors have x along a and y in the plane of a and b, and a Born tensor is that of the atom at its site's listed position, with a row for each direction of the field. An element's sites are numbered in the structure's order.", "The listed frequencies are harmonic, at Γ and transverse, with each degenerate set given once. Stability away from Γ wasn't calculated.", "The remaining notes are on the crystal's structure and ground state.", "The gap in r²SCAN is typically 20 to 30% too narrow, by our tests."], "values": {"static_permittivity": 39.9, "electronic_permittivity": 3.79, "ionic_permittivity": 36.1, "refractive_index": 1.95, "principal_refractive_indices": [1.943, 1.944, 1.956], "birefringence": 0.012, "reflectance_below_the_gap": 0.103, "electronic_polarisability_Å3_per_formula_unit": 13.7, "static_permittivity_tensor": [[40.4, 0, 0], [0, 44.4, 0], [0, 0, 34.9]], "electronic_permittivity_tensor": [[3.78, 0, 0], [0, 3.83, 0], [0, 0, 3.78]], "born_charges_e": [{"site": "Ba", "mean": 2.72, "tensor": [[2.64, 0, 0], [0, 2.8, 0], [0, 0, 2.72]]}, {"site": "Sr", "mean": 2.41, "tensor": [[2.51, 0, 0], [0, 2.31, 0], [0, 0, 2.4]]}, {"site": "O1", "mean": -2.6, "tensor": [[-2.79, 0, 0], [0, -2.21, 0], [0, 0, -2.8]]}, {"site": "O2", "mean": -2.63, "tensor": [[-2.5, 0, 0], [0, -2.85, 0], [0, 0, -2.52]]}], "infrared_active_frequencies_cm-1": [86, 102, 125, 139, 140, 172, 242, 247, 329], "permittivity_that_each_adds": [4.53, 9.2, 8.04, 7.31, 3.64, 2.25, 0.67, 0.37, 0.08], "other_optical_frequencies_cm-1": [73, 120, 131, 186, 211, 316], "highest_polar_longitudinal_frequency_cm-1": 433}, "structure": {"cell": {"a": 3.813, "b": 5.417, "c": 11.556}, "sites": [["Ba", "4i", 0, 0, 0.3346], ["Sr", "2a", 0, 0, 0], ["O", "2d", 0.5, 0, 0.5], ["O", "4j", 0.5, 0, 0.154]], "relaxed_in": "r²SCAN", "starting_structure": "a calculated one from the Alexandria database"}, "ground_state": {"method": "r²SCAN", "program": "dft", "energy_above_hull_meV_per_atom": 21, "magnetic_order": "none"}, "notes_on_the_results": {"notes": ["Of the 36.1 that the ions add to the mean permittivity, 9.20 comes from the vibration at 102 cm⁻¹ (kinetic energy 61% O and 38% Sr), 8.04 from that at 125 cm⁻¹ (61% O, 27% Ba and 12% Sr) and 7.31 from that at 139 cm⁻¹ (67% O and 33% Sr). The lowest vibration that adds 0.1 or more is at 86 cm⁻¹ (46% Sr, 32% Ba and 22% O), and adds 4.53. The polar vibrations' mean frequency, weighted by what each adds and taken over inverse squares, is 116 cm⁻¹.", "The lowest optical vibration's kinetic energy is 100% Ba, and the highest one's 99% O.", "The structure's symmetry forbids piezoelectricity."]}, "run_times": {"this_property": ["r²SCAN DFPT Γ-point phonons, permittivity and Born charges with their ground state (6 atoms, 128 k-points, 128-point k-mesh for the density and further k-points of its own for the field's response): 13 s on 16 vCPUs (AMD EPYC)."]}}